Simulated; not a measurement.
{"material": "rutile TiO₂ with 1 Pb for Ti and 2 Ta for Ti in 8 formula units, in the lowest arrangement found, stress-free", "wanted": "its energy against competing phases", "series": ["rutile TiO₂ with 1 M for Ti and 2 Ta for Ti in 8 formula units, in the lowest arrangement found, stress-free: M changes", "rutile TiO₂ with 1 Pb for Ti in 8 formula units, made neutral, in the lowest arrangement found, stress-free: what makes it neutral changes", "rutile TiO₂ with 1 Pb for Ti and 2 M for Ti in 8 formula units, in the lowest arrangement found, stress-free: M changes", "rutile TiO₂ with n times 1 Pb for Ti and 2 Ta for Ti, in the lowest arrangement found, stress-free: the share changes"], "method": "Plane-wave PAW DFT in VASP 6.6.1 (a patched build, r10 and r13), at 0 K and without spin, in a neutral periodic cell, Ti₅PbTa₂O₁₆. It has a cutoff of 600 eV, mostly the GW potentials, a correction for Pulay stress, and 16 k-points, moved a quarter of a step off Γ. The learned potential PET-MAD relaxed all 12 distinct arrangements of the added and missing atoms. It then searched for distortions from 202 shaken starts, and PBEsol relaxed its lowest 6 minima and went on from the lowest. The arrangements had two searches, of which the second and longer favoured symmetric ones, and replaced the first only if PBEsol put it 3 meV per formula unit lower. As the cell repeats, its added Pb and Ta atoms form an endless network of sites under 4.7 Å apart. Each functional relaxed the atoms and the lattice itself, and went on downhill wherever a vibration at Γ was unstable, alone or with a strain, whose stiffness was taken from the learned potential. So only distortions with this cell's period were tried. PBEsol had put 2 other forms of the rutile cell, with up to 5.7% less volume, within 19 meV per formula unit of its own, so r²SCAN+rVV10 and the LDA then relaxed them too. Since the functionals then had different forms of the rutile cell, PBEsol relaxed another functional's form too. That gave no minimum of this phase over 0.5 meV per formula unit below the one that each functional already had, which may be such a form itself. Each functional's values are for the lowest minimum of this phase that it reached, to within 0.5 meV per formula unit, and any force constants that it takes from PBEsol are for PBEsol's own relaxation of that form or of its start. Each other phase has its own search and relaxations, in a cell and on a k-mesh of its own. The α-PbO₂-type cell had no test of its vibrations in DFT. PBEsol had put 2 other forms of the anatase cell, with up to 2.6% less volume, within 20 meV per formula unit of its own, so r²SCAN+rVV10 and the LDA then relaxed them too. Since the functionals then had different forms of the anatase cell, r²SCAN+rVV10, PBEsol and the LDA each relaxed another functional's form too. That gave no minimum of this phase over 0.5 meV per formula unit below the one that each functional already had, which may be such a form itself. Each functional's values are for the lowest minimum of this phase that it reached, to within 0.5 meV per formula unit, and any force constants that it takes from PBEsol are for PBEsol's own relaxation of that form or of its start. HSE06's energies are for the r²SCAN+rVV10 structures, as PBEsol's on a fine k-mesh plus the hybrid's change from it on a coarse one. For the rutile cell it has the lower of two: on the form that r²SCAN+rVV10 kept, and on that functional's relaxation of the one that PBEsol had chosen.", "definitions": "A formula unit is that of the undoped host, TiO₂, with its share of any added or missing atoms. Energies have no zero-point or thermal part, and no surfaces. A cell's framework is the bonds of the cations on Ti's sites, up to 1.3 times each one's mean length. The cell counts as its phase while it keeps most of the ideal framework's bonds, gains few others, and keeps roughly its shape, so it may be tilted, distorted, or rebuilt around a dopant. Coordinations are Hoppe's effective ones.", "known_errors": ["Against measurements, where the first method is judged by marks that were set beforehand.", "The enthalpy from undoped rutile to anatase, brookite and α-PbO₂-type TiO₂, in r²SCAN+rVV10, PBEsol, the LDA and HSE06: 3 changes are off by 169%, 287%, 240% and 305% of their mean size (mark 50%); the sign is right in 0, 0, 0 and 0 of 3 (mark 100%). That misses.", "Every method here puts undoped anatase, brookite and α-PbO₂-type TiO₂ below rutile, though all three are measured to lie above it.", "In four cases, finer k-meshes moved these energies by up to 1.5 meV per formula unit (6% of that difference), and HSE06's by up to 4 meV (1% of that one).", "A doped cell is one arrangement, and not an average over them. So the arrangement, and the cell's shape, can decide the sign of a change, and of a trend with the share.", "The learned potential slightly favours polar forms. Of the first 135 cells that were searched again from another seed, two ended lower, by 1 and 4 meV per formula unit. "], "doubts": ["Some of these results are doubtful; see the notes after them."], "the anatase phase's energy over the rutile one's, in meV per formula unit": {"r²SCAN+rVV10": -102.6, "PBEsol": -122.5, "LDA": -120.6, "HSE06": -170.3, "methods_agree_on_the_sign": "yes"}, "the α-PbO₂-type phase's energy over the rutile one's, in meV per formula unit": {"r²SCAN+rVV10": -123.0, "PBEsol": -76.7, "LDA": -132.4, "HSE06": -43.2, "methods_agree_on_the_sign": "yes"}, "changes": {"from": "rutile TiO₂, stress-free", "the anatase phase's energy over the rutile one's, in meV per formula unit": {"r²SCAN+rVV10": -98.3, "PBEsol": -59.7, "LDA": -86.0, "HSE06": -79.0, "methods_agree_on_the_sign": "yes"}, "the α-PbO₂-type phase's energy over the rutile one's, in meV per formula unit": {"r²SCAN+rVV10": -96.4, "PBEsol": -54.3, "LDA": -103.9, "HSE06": -37.0, "methods_agree_on_the_sign": "yes"}}, "each_phase_in_r²SCAN+rVV10": {"rutile": {"space_group": "Cm", "a_b_c_A": [4.776, 4.776, 3.098], "volume_per_formula_unit_A3": 35.27, "mean_bond_A_and_coordination": {"Pb": [2.345, 5.9], "Ta": [1.981, 5.7], "Ti": [1.922, 4.9]}, "framework's_bonds": {"ideal": 48, "lost": 3, "new": 0}, "largest_shift_from_an_ideal_site_A": 0.43, "HSE06_gap_eV": 2.11}, "anatase": {"space_group": "P2", "a_b_c_A": [3.803, 3.803, 10.823], "volume_per_formula_unit_A3": 39.12, "mean_bond_A_and_coordination": {"Ti": [1.917, 5.3], "Ta": [1.972, 5.9], "Pb": [2.495, 5.9]}, "framework's_bonds": {"ideal": 48, "lost": 2, "new": 0}, "largest_shift_from_an_ideal_site_A": 0.83, "HSE06_gap_eV": 2.8}, "α-PbO₂-type": {"space_group": "P1", "a_b_c_A": [4.69, 5.629, 5.037], "volume_per_formula_unit_A3": 33.2, "mean_bond_A_and_coordination": {"Ta": [2.007, 6.0], "Ti": [1.932, 5.2], "Pb": [2.446, 6.7]}, "framework's_bonds": {"ideal": 48, "lost": 0, "new": 3}, "largest_shift_from_an_ideal_site_A": 0.93, "HSE06_gap_eV": 2.83}}, "notes_on_the_results": {"doubts": ["The rutile cell ends in another form in PBEsol than in r²SCAN+rVV10 and the LDA, so their values are for different structures, in which some distances differ by about 1.8 Å or more, even at one volume.", "The functionals end in different forms of the rutile cell, whose framework's bonds number 45 in r²SCAN+rVV10, 44 in PBEsol and 47 in the LDA.", "The anatase cell ends in another form in the LDA than in r²SCAN+rVV10 and PBEsol, so their values are for different structures, in which some distances differ by about 0.9 Å or more, even at one volume.", "The α-PbO₂-type cell is partly rebuilt, since its framework has 3 bonds that the ideal phase lacks.", "HSE06's energy for the rutile cell isn't for the form that r²SCAN+rVV10 kept, but for another of that functional's relaxed forms, which HSE06 puts 29 meV per formula unit lower."]}, "run_times": ["a search with the learned potential PET-MAD, 4 runs (24 atoms): 96 to 207 s each on 16 vCPUs (AMD EPYC).", "a search with the learned potential PET-MAD, 3 runs (24 atoms): 109 to 263 s each on 32 vCPUs (AMD EPYC, Intel Xeon).", "PBEsol relaxation in VASP, 32 runs (24 atoms): 82 to 947 s each on 16 vCPUs (AMD EPYC, Intel Xeon).", "PBEsol forces on displaced atoms in VASP, 25 runs (24 atoms): 700 to 2,151 s each on 16 vCPUs (AMD EPYC, Intel Xeon).", "r²SCAN+rVV10 relaxation in VASP, 15 runs (24 atoms): 473 to 1,907 s each on 16 vCPUs (AMD EPYC, Intel Xeon).", "PBEsol permittivity and Born charges by perturbation theory in VASP, 5 runs (24 atoms): 592 to 2,810 s each on 16 vCPUs (AMD EPYC, Intel Xeon).", "r²SCAN+rVV10 forces on displaced atoms in VASP, 16 runs (24 atoms): 598 to 1,607 s each on 16 vCPUs (AMD EPYC, Intel Xeon).", "LDA relaxation in VASP, 12 runs (24 atoms): 139 to 1,299 s each on 16 vCPUs (AMD EPYC, Intel Xeon).", "LDA forces on displaced atoms in VASP, 17 runs (24 atoms): 102 to 1,225 s each on 16 vCPUs (AMD EPYC, Intel Xeon).", "r²SCAN+rVV10 relaxation under constant forces in VASP, 4 runs (24 atoms): 828 to 1,960 s each on 16 vCPUs (AMD EPYC, Intel Xeon).", "r²SCAN+rVV10 levels on a fine mesh in VASP (24 atoms): 508 s on 16 vCPUs (AMD EPYC).", "PBEsol relaxation under constant forces in VASP, 2 runs (24 atoms): 386 to 675 s each on 16 vCPUs (AMD EPYC).", "PBEsol levels on a fine mesh in VASP, 5 runs (24 atoms): 288 to 582 s each on 16 vCPUs (AMD EPYC).", "LDA permittivity and Born charges by perturbation theory in VASP (24 atoms): 1,294 s on 16 vCPUs (Intel Xeon).", "LDA relaxation under constant forces in VASP, 2 runs (24 atoms): 443 to 553 s each on 16 vCPUs (AMD EPYC).", "LDA levels on a fine mesh in VASP (24 atoms): 360 s on 16 vCPUs (Intel Xeon).", "HSE06 single point in VASP, 4 runs (24 atoms): 1,504 to 3,410 s each on 32 vCPUs (AMD EPYC).", "dielectric-dependent hybrid single point in VASP (24 atoms): 733 s on 32 vCPUs (Intel Xeon)."]}